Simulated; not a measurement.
{"formula": "Cu3SiO4", "space_group": "I-42m", "property": "magnetic moments under pressure", "method": {"name": "r²SCAN, from cells of slightly less and more volume with the shape and atoms relaxed, at 0 K", "program": "dft", "known_error": "In our tests of r²SCAN on three strongly magnetic metals, the net moment's fall with pressure was within 12% of the measured one in two of them, but three times too small in YFe₂, and in 29 crystals whose d ln m/d ln V was 1 or more, another meta-GGA found no magnetic order in half, and typically differed by a factor of two in the rest."}, "notes": ["The remaining notes are on the crystal's structure and ground state.", "r²SCAN binds monovalent Cu in oxides too weakly against divalent Cu and the metal, by about 0.1 eV for each Cu atom in our test against measurement. So it makes Cu₂O unstable against CuO and Cu, though the real one is stable.", "Without a U, r²SCAN can turn an insulating oxide or halide with moments into a metal.", "r²SCAN can give a metal moments that are too large, or that the real one lacks, and can choose the wrong order."], "caution": "Some of these results are doubtful; see the notes after them.", "values": {"log_moment_slope_with_log_volume": 0.03, "hydrostatic_bulk_modulus_GPa": 146}, "structure": {"cell": {"a": 4.44, "c": 8.912}, "sites": [["Cu", "2a", 0, 0, 0], ["Cu", "4d", 0, 0.5, 0.25], ["Si", "2b", 0, 0, 0.5], ["O", "8i", 0.2137, 0.2137, 0.3947]], "relaxed_in": "r²SCAN", "starting_structure": "a calculated one from the Open Quantum Materials Database"}, "ground_state": {"method": "r²SCAN", "program": "dft", "energy_above_hull_meV_per_atom": 144, "magnetic_order": "ferromagnetic", "kind_of_order_is_decided_in_this_method": false}, "notes_on_the_results": {"notes": ["With 2% less and more volume (steps of 0.02 in ln V), and the shape and atoms relaxed, in the same magnetic order, the pressure changes by +3.06 and −2.79 GPa, which is a bulk modulus of 146 GPa. Each 1% of volume changes a by 0.32% and c by 0.35%.", "The integral of the spin density's size, which is 0.14 μB per atom, changes by −0.07% when squeezed and by +0.07% when stretched, so d ln m/d ln V is 0.03. The net moment doesn't change.", "Its elastic constants didn't settle whether the structure is mechanically stable, and these results are for it with its symmetry kept.", "The remaining notes are on the crystal's structure and ground state.", "The magnetic order is undecided, since the lowest states are too close to rank with confidence.", "The Cu ions lie on a symmetry axis and, by a rough count from the net moment, may have their d level partly filled, and no run started from a Jahn–Teller distortion that alternates from ion to ion. So r²SCAN could have missed a gap that needs such a distortion, or an order of the orbitals or charges."]}, "run_times": {"this_property": ["r²SCAN relaxation in a fixed cell, 5 runs (8 atoms, 972 k-points, spin-polarised): from 11 s (1 step) to 26 s (3 steps) on 16 vCPUs (AMD EPYC), summing to 86 s."]}}